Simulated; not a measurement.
{"formula": "Sc3TiCu2", "space_group": "P4mm", "property": "electric field gradients and quadrupole couplings", "method": {"name": "r²SCAN", "program": "dft", "known_error": "In our tests on 74 crystals, none a known magnet or with a U, 83 quadrupole couplings lay typically 10% from the measured ones, but small ones can be far off, and in four salts with nearly degenerate d orbitals Fe's Mössbauer splittings were mostly 1.6 to 3 times too large."}, "notes": ["The gradients are for atoms at rest. Vzz is the tensor's principal value of largest size. A coupling is the size of eQVzz/h, for the isotope's tabulated quadrupole moment Q (Stone, IAEA, INDC(NDS)-0833, 2021). A site's number counts its element's sites in the structure's order.", "The gradients are those of the magnetic state, whose order, uneven filling of the orbitals or slight distortion can give a site a gradient or an asymmetry that the structure's symmetry forbids. Where it makes a site's atoms differ, the largest is given. An NQR line leaves out the hyperfine field of that order, which would split it.", "The remaining notes are on the crystal's structure and ground state.", "r²SCAN can give a metal moments that are too large, or that the real one lacks, and can choose the wrong order."], "caution": "Some of these results are doubtful; see the notes after them.", "values": {"sites": {"Sc1": {"Vzz_1e21_V_per_m2": -0.47, "asymmetry": 0.0, "isotope": "45Sc", "quadrupole_coupling_size_MHz": 2.52, "highest_NQR_line_MHz": 0.541}, "Sc2": {"Vzz_1e21_V_per_m2": -2.14, "asymmetry": 0.0, "isotope": "45Sc", "quadrupole_coupling_size_MHz": 11.4, "highest_NQR_line_MHz": 2.44}, "Sc3": {"Vzz_1e21_V_per_m2": -2.7, "asymmetry": 0.0, "isotope": "45Sc", "quadrupole_coupling_size_MHz": 14.4, "highest_NQR_line_MHz": 3.08}, "Ti": {"Vzz_1e21_V_per_m2": 1.16, "asymmetry": 0.0, "isotope": "49Ti", "quadrupole_coupling_size_MHz": 6.94, "highest_NQR_line_MHz": 1.49}, "Cu1": {"Vzz_1e21_V_per_m2": -1.18, "asymmetry": 0.0, "Vzz_axis": "along c", "isotope": "63Cu", "quadrupole_coupling_size_MHz": 6.27, "highest_NQR_line_MHz": 3.14}, "Cu2": {"Vzz_1e21_V_per_m2": -0.48, "asymmetry": 0.0, "Vzz_axis": "along c", "isotope": "63Cu", "quadrupole_coupling_size_MHz": 2.56, "highest_NQR_line_MHz": 1.28}}}, "structure": {"cell": {"a": 3.168, "c": 11.174}, "sites": [["Sc", "1a", 0, 0, 0], ["Sc", "1a", 0, 0, 0.296], ["Sc", "1b", 0.5, 0.5, 0.5287], ["Ti", "1b", 0.5, 0.5, 0.8068], ["Cu", "1a", 0, 0, 0.6851], ["Cu", "1b", 0.5, 0.5, 0.146]], "relaxed_in": "r²SCAN", "starting_structure": "a calculated one from the Open Quantum Materials Database"}, "ground_state": {"method": "r²SCAN", "program": "dft", "energy_above_hull_meV_per_atom": 104, "magnetic_order": "ferromagnetic"}, "notes_on_the_results": {"notes": ["At Cu2, a coarser mesh of k-points changes the gradient by 7%.", "By Löwdin's projections, Cu1's d orbitals hold 9.66 electrons, and dxy + dx²−y² − (dxz + dyz)/2 − dz² is −0.01, with z along the axis of Vzz; Cu2's d orbitals hold 9.69 electrons, and dxy + dx²−y² − (dxz + dyz)/2 − dz² is −0.01, with z along the axis of Vzz. These counts move charge from anions to cations, so they compare only between sites with like neighbours, and to about 0.03 electron. A positive imbalance makes Vzz more positive, but uneven p orbitals, which aren't counted, often outweigh it.", "At Sc1, Sc2, Sc3 and Ti, a coarser mesh of k-points may change the gradient by up to a quarter, or by 0.04 × 10²¹ V/m² where it is small."]}, "run_times": {"this_property": ["r²SCAN single point with electric field gradients, 2 runs (6 atoms, spin-polarised): 28 s (1,568 k-points) and 98 s (3,380 k-points) on 16 vCPUs.", "r²SCAN single point (6 atoms, 968 k-points, spin-polarised): 2.3 min on 4 vCPUs (Intel Xeon).", "Together these used 43 vCPU-minutes."]}}